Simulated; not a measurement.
{"material": "amorphous B₀.₉Si₀.₁O₀.₃₄N₀.₈ on 4H-SiC", "family": "amorphous insulators on GaN and silicon carbide", "design": {"channel": "4H-SiC", "host": "B", "guest": "Si", "share": 0.1, "nitrogen": 0.7}, "what": "one periodic stack of amorphous B₀.₉Si₀.₁O₀.₃₄N₀.₈ and 4H-SiC(0001), with two interfaces", "formula": "B61C120H24N61O26Si127", "method": "Quenched from the melt with the learned potential PET-MAD, and partly relaxed in r²SCAN with the channel's inner planes held. The barriers use this stack's line-up, HSE06 edges for the channel, and dielectric-dependent PBE0 edges for the vibrating glass. The channel is two mirrored halves, whose backs are capped with hydrogen and face each other across a gap.", "check_against_measurements": {"summary": "Barriers for holes were compared with 18 photoemission values from three groups, mostly of simple oxides on GaN. A change of insulator within one group's values was 0.63 eV off, against 1.03 eV for predicting no change, but among the metal oxides alone it was hardly better than predicting no change. Barriers for electrons failed the same check (1.6 eV off, no better than no change), and oxynitrides, the interface's own dipole and the other properties are unchecked.", "properties": {"barrier for holes": {"bar": "missed, with an error in a change of 0.63 eV, where 0.5 was allowed and predicting no change gives 1.03", "least_change_taken_as_resolved": "0.65 eV"}}, "failed": {"barrier for electrons": "an error in a change of 1.63 eV, against a bar of 0.50 and 1.60 for predicting no change"}}, "known_limit": "Against 12 measured cases on GaN and SiC, ten of this method's conduction edges were within about 0.8 eV, as often high as low. MgO's was about 3 eV too low, and that of an oxide of Al and Ti 1.5 eV too high. So a change in the barrier for electrons between insulators was no better than predicting none.", "caveats": ["By our own rule, a cell is partly crystallised if its cations' strongest Bragg peak is over half a perfect crystal's. Glassy ones have 0.15 to 0.4 of it, and some lie between.", "The hybrid's gaps of these glasses can miss those of real films by about 2 eV either way. Silica's is 9.9 eV against a measured 8.9 (Afanas'ev and Stesmans, 2000), and MgO's barriers on GaN are 2.3 eV for holes and 0.1 for electrons, against a measured 1.2 and 2.8 (Supardan and colleagues, 2019)."], "quench_ps": 13.8, "partly_crystallised": false, "strongest_bragg_peak_of_the_cations": 0.14, "barriers_ev": {"electrons": null, "holes": null}, "r2scan_gap_at_one_k_point_ev": 0.105, "largest_force_left_ev_angstrom": 0.106, "structure_from_learned_potential": {"lattice_angstrom": [[9.228, 5.328, 0.0], [-9.228, 5.328, 0.0], [0.0, 0.0, 45.787]], "sites_fractional": [["Si", 0.9899, 0.4929, 0.5972], ["Si", 0.1703, 0.8324, 0.5979], ["Si", 0.9974, 0.0021, 0.5975], ["Si", 0.1678, 0.3275, 0.5969], ["Si", 0.3279, 0.6541, 0.6015], ["Si", 0.3242, 0.1597, 0.5989], ["Si", 0.5025, 0.5025, 0.5983], ["Si", 0.6739, 0.844, 0.5981], ["Si", 0.4984, 0.9898, 0.5995], ["Si", 0.6593, 0.3262, 0.5981], ["Si", 0.8279, 0.6618, 0.5986], ["Si", 0.8362, 0.171, 0.5971], ["C", 0.164, 0.6625, 0.5868], ["C", 0.3359, 0.9978, 0.5858], ["C", 0.1646, 0.1618, 0.5829], ["C", 0.3335, 0.497, 0.5849], ["C", 0.4958, 0.8243, 0.5862], ["C", 0.4944, 0.3294, 0.5857], ["C", 0.6681, 0.6711, 0.5847], ["C", 0.8355, 0.0037, 0.5826], ["C", 0.6629, 0.1607, 0.5856], ["C", 0.8256, 0.4955, 0.5842], ["C", 0.0003, 0.831, 0.5872], ["C", 0.0019, 0.3343, 0.5836], ["Si", 0.1667, 0.666, 0.544], ["Si", 0.3341, 0.9998, 0.5436], ["Si", 0.1663, 0.1661, 0.5427], ["Si", 0.3337, 0.5001, 0.5436], ["Si", 0.499, 0.831, 0.5441], ["Si", 0.4985, 0.3326, 0.5438], ["Si", 0.6668, 0.6678, 0.5435], ["Si", 0.8339, 0.0009, 0.5425], ["Si", 0.6658, 0.165, 0.5437], ["Si", 0.8314, 0.499, 0.5432], ["Si", 0.0001, 0.8329, 0.5439], ["Si", 0.0003, 0.3331, 0.5429], ["C", 0.1667, 0.5, 0.5299], ["C", 0.3333, 0.8333, 0.5299], ["C", 0.1667, 1.0, 0.5299], ["C", 0.3333, 0.3333, 0.5299], ["C", 0.5, 0.6667, 0.5299], ["C", 0.5, 0.1667, 0.5299], ["C", 0.6667, 0.5, 0.5299], ["C", 0.8333, 0.8333, 0.5299], ["C", 0.6667, 1.0, 0.5299], ["C", 0.8333, 0.3333, 0.5299], ["C", 0.0, 0.6667, 0.5299], ["C", 0.0, 0.1667, 0.5299], ["Si", 0.1667, 0.5, 0.4885], ["Si", 0.3333, 0.8333, 0.4885], ["Si", 0.1667, 1.0, 0.4885], ["Si", 0.3333, 0.3333, 0.4885], ["Si", 0.5, 0.6667, 0.4885], ["Si", 0.5, 0.1667, 0.4885], ["Si", 0.6667, 0.5, 0.4885], ["Si", 0.8333, 0.8333, 0.4885], ["Si", 0.6667, 1.0, 0.4885], ["Si", 0.8333, 0.3333, 0.4885], ["Si", 0.0, 0.6667, 0.4885], ["Si", 0.0, 0.1667, 0.4885], ["C", 0.1667, 0.6667, 0.4748], ["C", 0.3333, 0.0, 0.4748], ["C", 0.1667, 0.1667, 0.4748], ["C", 0.3333, 0.5, 0.4748], ["C", 0.5, 0.8333, 0.4748], ["C", 0.5, 0.3333, 0.4748], ["C", 0.6667, 0.6667, 0.4748], ["C", 0.8333, 0.0, 0.4748], ["C", 0.6667, 0.1667, 0.4748], ["C", 0.8333, 0.5, 0.4748], ["C", 0.0, 0.8333, 0.4748], ["C", 0.0, 0.3333, 0.4748], ["Si", 0.1667, 0.6667, 0.4335], ["Si", 0.3333, 0.0, 0.4335], ["Si", 0.1667, 0.1667, 0.4335], ["Si", 0.3333, 0.5, 0.4335], ["Si", 0.5, 0.8333, 0.4335], ["Si", 0.5, 0.3333, 0.4335], ["Si", 0.6667, 0.6667, 0.4335], ["Si", 0.8333, 0.0, 0.4335], ["Si", 0.6667, 0.1667, 0.4335], ["Si", 0.8333, 0.5, 0.4335], ["Si", 0.0, 0.8333, 0.4335], ["Si", 0.0, 0.3333, 0.4335], ["C", 1.0, 0.5, 0.4199], ["C", 0.1667, 0.8333, 0.4199], ["C", 0.0, 0.0, 0.4199], ["C", 0.1667, 0.3333, 0.4199], ["C", 0.3333, 0.6667, 0.4199], ["C", 0.3333, 0.1667, 0.4199], ["C", 0.5, 0.5, 0.4199], ["C", 0.6667, 0.8333, 0.4199], ["C", 0.5, 1.0, 0.4199], ["C", 0.6667, 0.3333, 0.4199], ["C", 0.8333, 0.6667, 0.4199], ["C", 0.8333, 0.1667, 0.4199], ["Si", 1.0, 0.5, 0.3785], ["Si", 0.1667, 0.8333, 0.3785], ["Si", 0.0, 0.0, 0.3785], ["Si", 0.1667, 0.3333, 0.3785], ["Si", 0.3333, 0.6667, 0.3785], ["Si", 0.3333, 0.1667, 0.3785], ["Si", 0.5, 0.5, 0.3785], ["Si", 0.6667, 0.8333, 0.3785], ["Si", 0.5, 1.0, 0.3785], ["Si", 0.6667, 0.3333, 0.3785], ["Si", 0.8333, 0.6667, 0.3785], ["Si", 0.8333, 0.1667, 0.3785], ["C", 0.1667, 0.6667, 0.3648], ["C", 0.3333, 0.0, 0.3648], ["C", 0.1667, 0.1667, 0.3648], ["C", 0.3333, 0.5, 0.3648], ["C", 0.5, 0.8333, 0.3648], ["C", 0.5, 0.3333, 0.3648], ["C", 0.6667, 0.6667, 0.3648], ["C", 0.8333, 0.0, 0.3648], ["C", 0.6667, 0.1667, 0.3648], ["C", 0.8333, 0.5, 0.3648], ["C", 0.0, 0.8333, 0.3648], ["C", 0.0, 0.3333, 0.3648], ["H", 0.1667, 0.6667, 0.3414], ["H", 0.3333, 0.0, 0.3414], ["H", 0.1667, 0.1667, 0.3414], ["H", 0.3333, 0.5, 0.3414], ["H", 0.5, 0.8333, 0.3414], ["H", 0.5, 0.3333, 0.3414], ["H", 0.6667, 0.6667, 0.3414], ["H", 0.8333, 0.0, 0.3414], ["H", 0.6667, 0.1667, 0.3414], ["H", 0.8333, 0.5, 0.3414], ["H", 0.0, 0.8333, 0.3414], ["H", 0.0, 0.3333, 0.3414], ["Si", 0.0043, 0.5079, 0.0001], ["Si", 0.1644, 0.8345, 0.0018], ["Si", 0.0065, 0.0075, 0.0018], ["Si", 0.1625, 0.3369, 0.9997], ["Si", 0.3368, 0.6778, 0.9999], ["Si", 0.3432, 0.1689, 0.9976], ["Si", 0.4981, 0.5035, 0.0077], ["Si", 0.6717, 0.8374, 0.0005], ["Si", 0.5088, 0.0115, 0.9989], ["Si", 0.6711, 0.3509, 0.9997], ["Si", 0.834, 0.6736, 0.0015], ["Si", 0.8291, 0.1706, 0.0012], ["C", 0.1695, 0.6717, 0.0146], ["C", 0.3361, 0.0021, 0.0125], ["C", 0.1756, 0.1751, 0.0122], ["C", 0.3309, 0.5047, 0.0129], ["C", 0.5071, 0.8425, 0.0128], ["C", 0.4994, 0.3365, 0.0142], ["C", 0.6658, 0.6698, 0.015], ["C", 0.8367, 0.0054, 0.0137], ["C", 0.6676, 0.1788, 0.0139], ["C", 0.8382, 0.509, 0.0139], ["C", 0.9999, 0.8386, 0.0151], ["C", 0.9981, 0.337, 0.0135], ["Si", 0.167, 0.6677, 0.0554], ["Si", 0.334, 0.0005, 0.0546], ["Si", 0.1688, 0.1682, 0.0546], ["Si", 0.3321, 0.5005, 0.0556], ["Si", 0.5013, 0.8357, 0.0547], ["Si", 0.4995, 0.3326, 0.0559], ["Si", 0.6668, 0.6674, 0.0564], ["Si", 0.8338, 0.0009, 0.0552], ["Si", 0.6667, 0.1691, 0.055], ["Si", 0.8345, 0.5012, 0.0552], ["Si", 0.9999, 0.8338, 0.0558], ["Si", 0.9992, 0.3339, 0.055], ["C", 0.1667, 0.5, 0.0686], ["C", 0.3333, 0.8333, 0.0686], ["C", 0.1667, 1.0, 0.0686], ["C", 0.3333, 0.3333, 0.0686], ["C", 0.5, 0.6667, 0.0686], ["C", 0.5, 0.1667, 0.0686], ["C", 0.6667, 0.5, 0.0686], ["C", 0.8333, 0.8333, 0.0686], ["C", 0.6667, 1.0, 0.0686], ["C", 0.8333, 0.3333, 0.0686], ["C", 0.0, 0.6667, 0.0686], ["C", 0.0, 0.1667, 0.0686], ["Si", 0.1667, 0.5, 0.11], ["Si", 0.3333, 0.8333, 0.11], ["Si", 0.1667, 1.0, 0.11], ["Si", 0.3333, 0.3333, 0.11], ["Si", 0.5, 0.6667, 0.11], ["Si", 0.5, 0.1667, 0.11], ["Si", 0.6667, 0.5, 0.11], ["Si", 0.8333, 0.8333, 0.11], ["Si", 0.6667, 1.0, 0.11], ["Si", 0.8333, 0.3333, 0.11], ["Si", 0.0, 0.6667, 0.11], ["Si", 0.0, 0.1667, 0.11], ["C", 0.1667, 0.6667, 0.1238], ["C", 0.3333, 0.0, 0.1238], ["C", 0.1667, 0.1667, 0.1238], ["C", 0.3333, 0.5, 0.1238], ["C", 0.5, 0.8333, 0.1238], ["C", 0.5, 0.3333, 0.1238], ["C", 0.6667, 0.6667, 0.1238], ["C", 0.8333, 0.0, 0.1238], ["C", 0.6667, 0.1667, 0.1238], ["C", 0.8333, 0.5, 0.1238], ["C", 0.0, 0.8333, 0.1238], ["C", 0.0, 0.3333, 0.1238], ["Si", 0.1667, 0.6667, 0.165], ["Si", 0.3333, 0.0, 0.165], ["Si", 0.1667, 0.1667, 0.165], ["Si", 0.3333, 0.5, 0.165], ["Si", 0.5, 0.8333, 0.165], ["Si", 0.5, 0.3333, 0.165], ["Si", 0.6667, 0.6667, 0.165], ["Si", 0.8333, 0.0, 0.165], ["Si", 0.6667, 0.1667, 0.165], ["Si", 0.8333, 0.5, 0.165], ["Si", 0.0, 0.8333, 0.165], ["Si", 0.0, 0.3333, 0.165], ["C", 1.0, 0.5, 0.1786], ["C", 0.1667, 0.8333, 0.1786], ["C", 0.0, 0.0, 0.1786], ["C", 0.1667, 0.3333, 0.1786], ["C", 0.3333, 0.6667, 0.1786], ["C", 0.3333, 0.1667, 0.1786], ["C", 0.5, 0.5, 0.1786], ["C", 0.6667, 0.8333, 0.1786], ["C", 0.5, 1.0, 0.1786], ["C", 0.6667, 0.3333, 0.1786], ["C", 0.8333, 0.6667, 0.1786], ["C", 0.8333, 0.1667, 0.1786], ["Si", 1.0, 0.5, 0.22], ["Si", 0.1667, 0.8333, 0.22], ["Si", 0.0, 0.0, 0.22], ["Si", 0.1667, 0.3333, 0.22], ["Si", 0.3333, 0.6667, 0.22], ["Si", 0.3333, 0.1667, 0.22], ["Si", 0.5, 0.5, 0.22], ["Si", 0.6667, 0.8333, 0.22], ["Si", 0.5, 1.0, 0.22], ["Si", 0.6667, 0.3333, 0.22], ["Si", 0.8333, 0.6667, 0.22], ["Si", 0.8333, 0.1667, 0.22], ["C", 0.1667, 0.6667, 0.2337], ["C", 0.3333, 0.0, 0.2337], ["C", 0.1667, 0.1667, 0.2337], ["C", 0.3333, 0.5, 0.2337], ["C", 0.5, 0.8333, 0.2337], ["C", 0.5, 0.3333, 0.2337], ["C", 0.6667, 0.6667, 0.2337], ["C", 0.8333, 0.0, 0.2337], ["C", 0.6667, 0.1667, 0.2337], ["C", 0.8333, 0.5, 0.2337], ["C", 0.0, 0.8333, 0.2337], ["C", 0.0, 0.3333, 0.2337], ["H", 0.1667, 0.6667, 0.2571], ["H", 0.3333, 0.0, 0.2571], ["H", 0.1667, 0.1667, 0.2571], ["H", 0.3333, 0.5, 0.2571], ["H", 0.5, 0.8333, 0.2571], ["H", 0.5, 0.3333, 0.2571], ["H", 0.6667, 0.6667, 0.2571], ["H", 0.8333, 0.0, 0.2571], ["H", 0.6667, 0.1667, 0.2571], ["H", 0.8333, 0.5, 0.2571], ["H", 0.0, 0.8333, 0.2571], ["H", 0.0, 0.3333, 0.2571], ["B", 0.7722, 0.7785, 0.9502], ["N", 0.3512, 0.5123, 0.6804], ["N", 0.0458, 0.3995, 0.6727], ["O", 0.2983, 0.5267, 0.7406], ["B", 0.2742, 0.0971, 0.6647], ["B", 0.0275, 0.5065, 0.9328], ["O", 0.1286, 0.5831, 0.7597], ["N", 0.692, 0.8397, 0.7157], ["N", 0.109, 0.1984, 0.9228], ["N", 0.4013, 0.0434, 0.9146], ["N", 0.0943, 0.9742, 0.8056], ["N", 0.0489, 0.3987, 0.9197], ["B", 0.5779, 0.6351, 0.868], ["N", 0.0298, 0.9986, 0.9647], ["O", 0.8063, 0.1536, 0.9658], ["Si", 0.2116, 0.4443, 0.6566], ["N", 0.7525, 0.5467, 0.7241], ["N", 0.9465, 0.4061, 0.8591], ["B", 0.3567, 0.2762, 0.7688], ["Si", 0.4746, 0.1523, 0.7552], ["N", 0.4986, 0.8469, 0.8104], ["B", 0.7895, 0.8823, 0.8585], ["B", 0.1404, 0.1567, 0.6427], ["O", 0.0223, 0.702, 0.7245], ["B", 0.6306, 0.4535, 0.8941], ["O", 0.6375, 0.4472, 0.6713], ["B", 0.8479, 0.7324, 0.6609], ["N", 0.3068, 0.6167, 0.6392], ["O", 0.9923, 0.1352, 0.7057], ["N", 0.4234, 0.8346, 0.8885], ["B", 0.4082, 0.6476, 0.6643], ["B", 0.4034, 0.1718, 0.8997], ["N", 0.8461, 0.0257, 0.7565], ["N", 0.7516, 0.4961, 0.8711], ["B", 0.5444, 0.8449, 0.8734], ["N", 0.6975, 0.9393, 0.8725], ["B", 0.0108, 0.8159, 0.7919], ["B", 0.3521, 0.6682, 0.8845], ["O", 0.7661, 0.1798, 0.7211], ["N", 0.5304, 0.5168, 0.8877], ["N", 0.6634, 0.3969, 0.9635], ["O", 0.2025, 0.8463, 0.6376], ["B", 0.0182, 0.4502, 0.7497], ["N", 0.9887, 0.0354, 0.6346], ["B", 0.4565, 0.7153, 0.8281], ["N", 0.9586, 0.4573, 0.6337], ["B", 0.0102, 0.9845, 0.8264], ["B", 0.0721, 0.7374, 0.8949], ["N", 0.2676, 0.3374, 0.7732], ["N", 0.4807, 0.696, 0.8598], ["B", 0.9268, 0.83, 0.9078], ["B", 0.8132, 0.6521, 0.8697], ["B", 0.265, 0.6198, 0.7516], ["N", 0.8898, 0.7003, 0.8028], ["B", 0.1366, 0.1978, 0.7019], ["N", 0.5101, 0.1307, 0.7197], ["N", 0.1364, 0.8234, 0.9639], ["B", 0.1741, 0.9984, 0.779], ["N", 0.9441, 0.7488, 0.8856], ["B", 0.1784, 0.2193, 0.894], ["B", 0.7628, 0.6535, 0.7896], ["N", 0.382, 0.6039, 0.9124], ["N", 0.1768, 0.3068, 0.6341], ["O", 0.1777, 0.141, 0.6769], ["B", 0.7223, 0.0349, 0.8953], ["B", 0.4378, 0.0716, 0.9452], ["O", 0.6884, 0.2565, 0.6807], ["B", 0.7435, 0.5378, 0.9488], ["B", 0.0943, 0.3139, 0.9365], ["N", 0.4776, 0.9474, 0.6386], ["N", 0.0707, 0.9465, 0.9203], ["N", 0.5207, 0.4982, 0.7159], ["B", 0.3507, 0.9356, 0.652], ["B", 0.9848, 0.372, 0.8301], ["Si", 0.6063, 0.498, 0.7477], ["N", 0.8604, 0.1822, 0.636], ["N", 0.3773, 0.7591, 0.7614], ["N", 0.7071, 0.6805, 0.6777], ["N", 0.3378, 0.6834, 0.9639], ["B", 0.1338, 0.81, 0.7392], ["N", 0.205, 0.866, 0.8881], ["B", 0.6842, 0.0952, 0.9478], ["B", 0.7636, 0.9197, 0.738], ["Si", 0.0822, 0.4245, 0.8823], ["N", 0.383, 0.607, 0.8059], ["B", 0.6496, 0.5661, 0.6504], ["B", 0.7423, 0.2392, 0.8208], ["O", 0.6975, 0.2875, 0.8437], ["B", 0.6543, 0.3334, 0.662], ["B", 0.0352, 0.5209, 0.6603], ["B", 0.6615, 0.1925, 0.7075], ["O", 0.9947, 0.8193, 0.6674], ["O", 0.1397, 0.3429, 0.9647], ["N", 0.5346, 0.3006, 0.9064], ["N", 0.5304, 0.7834, 0.6718], ["B", 0.8019, 0.4031, 0.8596], ["O", 0.6927, 0.828, 0.9647], ["Si", 0.9078, 0.1676, 0.7333], ["N", 0.2605, 0.1398, 0.8887], ["N", 0.813, 0.6779, 0.9639], ["Si", 0.2765, 0.4238, 0.8043], ["O", 0.8959, 0.4555, 0.7426], ["O", 0.5242, 0.5195, 0.6338], ["B", 0.1877, 0.9882, 0.8976], ["N", 0.0419, 0.3322, 0.7464], ["O", 0.6418, 0.304, 0.6333], ["N", 0.7077, 0.9169, 0.6341], ["O", 0.8081, 0.8217, 0.9215], ["O", 0.2941, 0.1181, 0.7663], ["N", 0.7985, 0.646, 0.6357], ["N", 0.3847, 0.1676, 0.9599], ["N", 0.0158, 0.5396, 0.9632], ["B", 0.1974, 0.3366, 0.8453], ["B", 0.4219, 0.7357, 0.7887], ["N", 0.0562, 0.6427, 0.9192], ["B", 0.0819, 0.909, 0.9521], ["N", 0.3289, 0.007, 0.6774], ["O", 0.4452, 0.4448, 0.9393], ["Si", 0.5076, 0.329, 0.9421], ["B", 0.3777, 0.4455, 0.7052], ["N", 0.9247, 0.9794, 0.8469], ["B", 0.3833, 0.8904, 0.755], ["O", 0.2097, 0.5895, 0.875], ["B", 0.0783, 0.6833, 0.9499], ["B", 0.8934, 0.5727, 0.7305], ["B", 0.4509, 0.5165, 0.9126], ["N", 0.2688, 0.1295, 0.635], ["O", 0.879, 0.3181, 0.8092], ["N", 0.1557, 0.3113, 0.8752], ["O", 0.7201, 0.541, 0.9204], ["N", 0.2932, 0.8976, 0.73], ["N", 0.6387, 0.6066, 0.7761], ["N", 0.7131, 0.0973, 0.9179], ["N", 0.7284, 0.7222, 0.8608], ["B", 0.8562, 0.0431, 0.6386], ["B", 0.6618, 0.552, 0.7003], ["N", 0.5366, 0.0392, 0.961], ["O", 0.0796, 0.6541, 0.6717], ["N", 0.2465, 0.3115, 0.7178], ["B", 0.9453, 0.3242, 0.6471], ["B", 0.6459, 0.7751, 0.6897], ["B", 0.2028, 0.3699, 0.744], ["B", 0.3766, 0.0076, 0.7083], ["B", 0.0868, 0.7726, 0.6597], ["B", 0.5442, 0.99, 0.7996], ["N", 0.4741, 0.0129, 0.7739], ["O", 0.3204, 0.3517, 0.8322], ["N", 0.1106, 0.8582, 0.7668], ["N", 0.1206, 0.3767, 0.8249], ["B", 0.3526, 0.9113, 0.8971], ["N", 0.5077, 0.3216, 0.7634], ["B", 0.574, 0.891, 0.6493], ["B", 0.0637, 0.0673, 0.9365], ["B", 0.3602, 0.6463, 0.9389], ["O", 0.6558, 0.1043, 0.8117]]}, "structure_after_r2scan": {"lattice_angstrom": [[9.228, 5.328, 0.0], [-9.228, 5.328, 0.0], [0.0, 0.0, 45.787]], "sites_fractional": [["Si", 0.9878, 0.4907, 0.5975], ["Si", 0.1677, 0.8297, 0.5979], ["Si", 0.995, 0.9991, 0.5976], ["Si", 0.1664, 0.3255, 0.5972], ["Si", 0.3255, 0.6516, 0.6016], ["Si", 0.3226, 0.1578, 0.5989], ["Si", 0.5014, 0.5003, 0.5984], ["Si", 0.6719, 0.8414, 0.5981], ["Si", 0.4963, 0.9877, 0.5996], ["Si", 0.6576, 0.3246, 0.598], ["Si", 0.8259, 0.6595, 0.5989], ["Si", 0.8337, 0.1686, 0.5973], ["C", 0.1622, 0.6605, 0.5865], ["C", 0.3336, 0.9955, 0.5856], ["C", 0.1628, 0.16, 0.5828], ["C", 0.3322, 0.4951, 0.5848], ["C", 0.4943, 0.8226, 0.5858], ["C", 0.493, 0.3277, 0.5855], ["C", 0.6665, 0.6689, 0.5846], ["C", 0.8337, 0.0015, 0.5824], ["C", 0.6613, 0.1592, 0.5854], ["C", 0.8242, 0.4937, 0.5841], ["C", 0.9987, 0.829, 0.5869], ["C", 0.0002, 0.3322, 0.5836], ["Si", 0.1662, 0.6654, 0.5441], ["Si", 0.3339, 0.9995, 0.5438], ["Si", 0.166, 0.1658, 0.5428], ["Si", 0.3335, 0.4997, 0.5438], ["Si", 0.4987, 0.8305, 0.5442], ["Si", 0.4981, 0.3323, 0.5439], ["Si", 0.6665, 0.6674, 0.5437], ["Si", 0.8337, 0.0006, 0.5426], ["Si", 0.6655, 0.1647, 0.5438], ["Si", 0.8311, 0.4987, 0.5434], ["Si", 0.9997, 0.8325, 0.5441], ["Si", 0.0001, 0.3329, 0.5431], ["C", 0.1667, 0.5, 0.5299], ["C", 0.3333, 0.8333, 0.5299], ["C", 0.1667, 1.0, 0.5299], ["C", 0.3333, 0.3333, 0.5299], ["C", 0.5, 0.6667, 0.5299], ["C", 0.5, 0.1667, 0.5299], ["C", 0.6667, 0.5, 0.5299], ["C", 0.8333, 0.8333, 0.5299], ["C", 0.6667, 1.0, 0.5299], ["C", 0.8333, 0.3333, 0.5299], ["C", 0.0, 0.6667, 0.5299], ["C", 0.0, 0.1667, 0.5299], ["Si", 0.1667, 0.5, 0.4885], ["Si", 0.3333, 0.8333, 0.4885], ["Si", 0.1667, 1.0, 0.4885], ["Si", 0.3333, 0.3333, 0.4885], ["Si", 0.5, 0.6667, 0.4885], ["Si", 0.5, 0.1667, 0.4885], ["Si", 0.6667, 0.5, 0.4885], ["Si", 0.8333, 0.8333, 0.4885], ["Si", 0.6667, 1.0, 0.4885], ["Si", 0.8333, 0.3333, 0.4885], ["Si", 0.0, 0.6667, 0.4885], ["Si", 0.0, 0.1667, 0.4885], ["C", 0.1667, 0.6667, 0.4748], ["C", 0.3333, 0.0, 0.4748], ["C", 0.1667, 0.1667, 0.4748], ["C", 0.3333, 0.5, 0.4748], ["C", 0.5, 0.8333, 0.4748], ["C", 0.5, 0.3333, 0.4748], ["C", 0.6667, 0.6667, 0.4748], ["C", 0.8333, 0.0, 0.4748], ["C", 0.6667, 0.1667, 0.4748], ["C", 0.8333, 0.5, 0.4748], ["C", 0.0, 0.8333, 0.4748], ["C", 0.0, 0.3333, 0.4748], ["Si", 0.1667, 0.6667, 0.4335], ["Si", 0.3333, 0.0, 0.4335], ["Si", 0.1667, 0.1667, 0.4335], ["Si", 0.3333, 0.5, 0.4335], ["Si", 0.5, 0.8333, 0.4335], ["Si", 0.5, 0.3333, 0.4335], ["Si", 0.6667, 0.6667, 0.4335], ["Si", 0.8333, 0.0, 0.4335], ["Si", 0.6667, 0.1667, 0.4335], ["Si", 0.8333, 0.5, 0.4335], ["Si", 0.0, 0.8333, 0.4335], ["Si", 0.0, 0.3333, 0.4335], ["C", 1.0, 0.5, 0.4199], ["C", 0.1667, 0.8333, 0.4199], ["C", 0.0, 0.0, 0.4199], ["C", 0.1667, 0.3333, 0.4199], ["C", 0.3333, 0.6667, 0.4199], ["C", 0.3333, 0.1667, 0.4199], ["C", 0.5, 0.5, 0.4199], ["C", 0.6667, 0.8333, 0.4199], ["C", 0.5, 1.0, 0.4199], ["C", 0.6667, 0.3333, 0.4199], ["C", 0.8333, 0.6667, 0.4199], ["C", 0.8333, 0.1667, 0.4199], ["Si", 1.0, 0.5, 0.3785], ["Si", 0.1667, 0.8333, 0.3785], ["Si", 0.0, 0.0, 0.3785], ["Si", 0.1667, 0.3333, 0.3785], ["Si", 0.3333, 0.6667, 0.3785], ["Si", 0.3333, 0.1667, 0.3785], ["Si", 0.5, 0.5, 0.3785], ["Si", 0.6667, 0.8333, 0.3785], ["Si", 0.5, 1.0, 0.3785], ["Si", 0.6667, 0.3333, 0.3785], ["Si", 0.8333, 0.6667, 0.3785], ["Si", 0.8333, 0.1667, 0.3785], ["C", 0.1667, 0.6667, 0.3648], ["C", 0.3333, 0.0, 0.3648], ["C", 0.1667, 0.1667, 0.3648], ["C", 0.3333, 0.5, 0.3648], ["C", 0.5, 0.8333, 0.3648], ["C", 0.5, 0.3333, 0.3648], ["C", 0.6667, 0.6667, 0.3648], ["C", 0.8333, 0.0, 0.3648], ["C", 0.6667, 0.1667, 0.3648], ["C", 0.8333, 0.5, 0.3648], ["C", 0.0, 0.8333, 0.3648], ["C", 0.0, 0.3333, 0.3648], ["H", 0.1667, 0.6667, 0.3414], ["H", 0.3333, 0.0, 0.3414], ["H", 0.1667, 0.1667, 0.3414], ["H", 0.3333, 0.5, 0.3414], ["H", 0.5, 0.8333, 0.3414], ["H", 0.5, 0.3333, 0.3414], ["H", 0.6667, 0.6667, 0.3414], ["H", 0.8333, 0.0, 0.3414], ["H", 0.6667, 0.1667, 0.3414], ["H", 0.8333, 0.5, 0.3414], ["H", 0.0, 0.8333, 0.3414], ["H", 0.0, 0.3333, 0.3414], ["Si", 0.0051, 0.5056, 0.9996], ["Si", 0.1652, 0.8322, 0.0012], ["Si", 0.0075, 0.0058, 0.0013], ["Si", 0.1633, 0.3348, 0.9995], ["Si", 0.3378, 0.6751, 0.9993], ["Si", 0.3445, 0.1667, 0.9971], ["Si", 0.4993, 0.5016, 0.0063], ["Si", 0.6725, 0.8354, 0.0001], ["Si", 0.5102, 0.0087, 0.9985], ["Si", 0.6716, 0.3482, 0.9995], ["Si", 0.8341, 0.6712, 0.0011], ["Si", 0.8303, 0.1685, 0.0007], ["C", 0.1703, 0.6699, 0.0144], ["C", 0.3367, 0.9998, 0.0124], ["C", 0.176, 0.1734, 0.0123], ["C", 0.3317, 0.5027, 0.0129], ["C", 0.5077, 0.8399, 0.0128], ["C", 0.4999, 0.3345, 0.0143], ["C", 0.6666, 0.6684, 0.015], ["C", 0.8376, 0.0036, 0.0136], ["C", 0.6686, 0.1765, 0.0139], ["C", 0.8391, 0.507, 0.0139], ["C", 0.0009, 0.8368, 0.015], ["C", 0.9988, 0.3351, 0.0134], ["Si", 0.1673, 0.6674, 0.0551], ["Si", 0.334, 1.0, 0.0543], ["Si", 0.169, 0.1679, 0.0543], ["Si", 0.3326, 0.5001, 0.0552], ["Si", 0.5015, 0.8351, 0.0544], ["Si", 0.4992, 0.3325, 0.0555], ["Si", 0.6665, 0.6669, 0.056], ["Si", 0.8339, 0.0006, 0.0549], ["Si", 0.667, 0.1689, 0.0548], ["Si", 0.8346, 0.5009, 0.0549], ["Si", 0.9999, 0.8334, 0.0555], ["Si", 0.9991, 0.3335, 0.0547], ["C", 0.1667, 0.5, 0.0686], ["C", 0.3333, 0.8333, 0.0686], ["C", 0.1667, 1.0, 0.0686], ["C", 0.3333, 0.3333, 0.0686], ["C", 0.5, 0.6667, 0.0686], ["C", 0.5, 0.1667, 0.0686], ["C", 0.6667, 0.5, 0.0686], ["C", 0.8333, 0.8333, 0.0686], ["C", 0.6667, 1.0, 0.0686], ["C", 0.8333, 0.3333, 0.0686], ["C", 0.0, 0.6667, 0.0686], ["C", 0.0, 0.1667, 0.0686], ["Si", 0.1667, 0.5, 0.11], ["Si", 0.3333, 0.8333, 0.11], ["Si", 0.1667, 1.0, 0.11], ["Si", 0.3333, 0.3333, 0.11], ["Si", 0.5, 0.6667, 0.11], ["Si", 0.5, 0.1667, 0.11], ["Si", 0.6667, 0.5, 0.11], ["Si", 0.8333, 0.8333, 0.11], ["Si", 0.6667, 1.0, 0.11], ["Si", 0.8333, 0.3333, 0.11], ["Si", 0.0, 0.6667, 0.11], ["Si", 0.0, 0.1667, 0.11], ["C", 0.1667, 0.6667, 0.1238], ["C", 0.3333, 0.0, 0.1238], ["C", 0.1667, 0.1667, 0.1238], ["C", 0.3333, 0.5, 0.1238], ["C", 0.5, 0.8333, 0.1238], ["C", 0.5, 0.3333, 0.1238], ["C", 0.6667, 0.6667, 0.1238], ["C", 0.8333, 0.0, 0.1238], ["C", 0.6667, 0.1667, 0.1238], ["C", 0.8333, 0.5, 0.1238], ["C", 0.0, 0.8333, 0.1238], ["C", 0.0, 0.3333, 0.1238], ["Si", 0.1667, 0.6667, 0.165], ["Si", 0.3333, 0.0, 0.165], ["Si", 0.1667, 0.1667, 0.165], ["Si", 0.3333, 0.5, 0.165], ["Si", 0.5, 0.8333, 0.165], ["Si", 0.5, 0.3333, 0.165], ["Si", 0.6667, 0.6667, 0.165], ["Si", 0.8333, 0.0, 0.165], ["Si", 0.6667, 0.1667, 0.165], ["Si", 0.8333, 0.5, 0.165], ["Si", 0.0, 0.8333, 0.165], ["Si", 0.0, 0.3333, 0.165], ["C", 1.0, 0.5, 0.1786], ["C", 0.1667, 0.8333, 0.1786], ["C", 0.0, 0.0, 0.1786], ["C", 0.1667, 0.3333, 0.1786], ["C", 0.3333, 0.6667, 0.1786], ["C", 0.3333, 0.1667, 0.1786], ["C", 0.5, 0.5, 0.1786], ["C", 0.6667, 0.8333, 0.1786], ["C", 0.5, 1.0, 0.1786], ["C", 0.6667, 0.3333, 0.1786], ["C", 0.8333, 0.6667, 0.1786], ["C", 0.8333, 0.1667, 0.1786], ["Si", 1.0, 0.5, 0.22], ["Si", 0.1667, 0.8333, 0.22], ["Si", 0.0, 0.0, 0.22], ["Si", 0.1667, 0.3333, 0.22], ["Si", 0.3333, 0.6667, 0.22], ["Si", 0.3333, 0.1667, 0.22], ["Si", 0.5, 0.5, 0.22], ["Si", 0.6667, 0.8333, 0.22], ["Si", 0.5, 1.0, 0.22], ["Si", 0.6667, 0.3333, 0.22], ["Si", 0.8333, 0.6667, 0.22], ["Si", 0.8333, 0.1667, 0.22], ["C", 0.1667, 0.6667, 0.2337], ["C", 0.3333, 0.0, 0.2337], ["C", 0.1667, 0.1667, 0.2337], ["C", 0.3333, 0.5, 0.2337], ["C", 0.5, 0.8333, 0.2337], ["C", 0.5, 0.3333, 0.2337], ["C", 0.6667, 0.6667, 0.2337], ["C", 0.8333, 0.0, 0.2337], ["C", 0.6667, 0.1667, 0.2337], ["C", 0.8333, 0.5, 0.2337], ["C", 0.0, 0.8333, 0.2337], ["C", 0.0, 0.3333, 0.2337], ["H", 0.1667, 0.6667, 0.2571], ["H", 0.3333, 0.0, 0.2571], ["H", 0.1667, 0.1667, 0.2571], ["H", 0.3333, 0.5, 0.2571], ["H", 0.5, 0.8333, 0.2571], ["H", 0.5, 0.3333, 0.2571], ["H", 0.6667, 0.6667, 0.2571], ["H", 0.8333, 0.0, 0.2571], ["H", 0.6667, 0.1667, 0.2571], ["H", 0.8333, 0.5, 0.2571], ["H", 0.0, 0.8333, 0.2571], ["H", 0.0, 0.3333, 0.2571], ["B", 0.7746, 0.7763, 0.9498], ["N", 0.3474, 0.5087, 0.6805], ["N", 0.0416, 0.3957, 0.6723], ["O", 0.275, 0.515, 0.739], ["B", 0.2674, 0.0884, 0.6644], ["B", 0.0337, 0.5032, 0.9325], ["O", 0.1085, 0.5513, 0.7662], ["N", 0.6659, 0.8165, 0.7169], ["N", 0.1141, 0.1945, 0.9227], ["N", 0.4104, 0.041, 0.9141], ["N", 0.0824, 0.9644, 0.8036], ["N", 0.054, 0.3944, 0.9197], ["B", 0.5801, 0.6288, 0.8678], ["N", 0.0313, 0.9938, 0.9643], ["O", 0.8087, 0.1511, 0.9655], ["Si", 0.2073, 0.4388, 0.6572], ["N", 0.7443, 0.534, 0.7247], ["N", 0.946, 0.3955, 0.8603], ["B", 0.3454, 0.2648, 0.7679], ["Si", 0.4626, 0.1381, 0.755], ["N", 0.4884, 0.8348, 0.8102], ["B", 0.793, 0.8739, 0.8589], ["B", 0.1376, 0.1527, 0.6428], ["O", 0.0159, 0.6737, 0.7252], ["B", 0.6312, 0.4478, 0.8941], ["O", 0.6359, 0.4425, 0.6711], ["B", 0.8448, 0.7287, 0.6615], ["N", 0.3018, 0.6107, 0.6389], ["O", 0.981, 0.1172, 0.7055], ["N", 0.4256, 0.8291, 0.8879], ["B", 0.4019, 0.6433, 0.6644], ["B", 0.4061, 0.1666, 0.8994], ["N", 0.8289, 0.0085, 0.7558], ["N", 0.7535, 0.4878, 0.8712], ["B", 0.5469, 0.8394, 0.8731], ["N", 0.7, 0.9329, 0.872], ["B", 0.9961, 0.8069, 0.7903], ["B", 0.3554, 0.6631, 0.8839], ["O", 0.7555, 0.164, 0.7193], ["N", 0.5323, 0.5115, 0.8878], ["N", 0.6652, 0.3958, 0.9637], ["O", 0.1964, 0.8403, 0.6368], ["B", 0.9991, 0.4266, 0.7532], ["N", 0.9853, 0.0327, 0.6343], ["B", 0.4496, 0.7045, 0.8281], ["N", 0.9534, 0.4552, 0.6338], ["B", 0.0099, 0.9782, 0.8264], ["B", 0.0777, 0.7336, 0.8946], ["N", 0.2585, 0.3283, 0.7719], ["N", 0.4832, 0.6898, 0.8595], ["B", 0.929, 0.8251, 0.9075], ["B", 0.8161, 0.6444, 0.8701], ["B", 0.2414, 0.5999, 0.7539], ["N", 0.8741, 0.6935, 0.8012], ["B", 0.1263, 0.186, 0.7017], ["N", 0.5, 0.1173, 0.7194], ["N", 0.1387, 0.8197, 0.9633], ["B", 0.1624, 0.9867, 0.7773], ["N", 0.9469, 0.7417, 0.8861], ["B", 0.1821, 0.214, 0.8937], ["B", 0.7452, 0.6424, 0.7889], ["N", 0.3847, 0.5992, 0.9121], ["N", 0.1752, 0.3033, 0.6341], ["O", 0.1718, 0.1334, 0.6764], ["B", 0.726, 0.0276, 0.895], ["B", 0.4415, 0.0662, 0.9446], ["O", 0.6753, 0.2437, 0.6801], ["B", 0.7469, 0.5355, 0.9485], ["B", 0.0987, 0.3094, 0.9363], ["N", 0.4728, 0.9433, 0.6381], ["N", 0.0734, 0.9427, 0.9199], ["N", 0.5116, 0.4846, 0.7155], ["B", 0.3451, 0.93, 0.6517], ["B", 0.9625, 0.3354, 0.8324], ["Si", 0.595, 0.484, 0.7478], ["N", 0.8591, 0.1805, 0.6359], ["N", 0.3534, 0.7416, 0.7625], ["N", 0.7024, 0.6749, 0.6778], ["N", 0.3407, 0.682, 0.9634], ["B", 0.1219, 0.7928, 0.7385], ["N", 0.2093, 0.8638, 0.8879], ["B", 0.6858, 0.0876, 0.9474], ["B", 0.7421, 0.899, 0.7386], ["Si", 0.0871, 0.4192, 0.8821], ["N", 0.3674, 0.5937, 0.8068], ["B", 0.6483, 0.5629, 0.6507], ["B", 0.7058, 0.1988, 0.8304], ["O", 0.6886, 0.2517, 0.8561], ["B", 0.6481, 0.3265, 0.662], ["B", 0.0319, 0.518, 0.6604], ["B", 0.6494, 0.1789, 0.707], ["O", 0.9905, 0.8142, 0.6683], ["O", 0.1426, 0.3381, 0.9647], ["N", 0.5353, 0.2965, 0.9066], ["N", 0.5254, 0.7788, 0.671], ["B", 0.801, 0.3865, 0.8642], ["O", 0.6949, 0.8258, 0.9646], ["Si", 0.8939, 0.1499, 0.7328], ["N", 0.2633, 0.1338, 0.8883], ["N", 0.8141, 0.6757, 0.9636], ["Si", 0.2623, 0.4093, 0.8037], ["O", 0.8779, 0.4355, 0.7461], ["O", 0.5231, 0.5169, 0.6338], ["B", 0.1875, 0.9831, 0.8969], ["N", 0.0255, 0.3132, 0.746], ["O", 0.636, 0.2997, 0.633], ["N", 0.7045, 0.9173, 0.6335], ["O", 0.8109, 0.8186, 0.9212], ["O", 0.2796, 0.1057, 0.7641], ["N", 0.7977, 0.6443, 0.6358], ["N", 0.3896, 0.1647, 0.96], ["N", 0.0173, 0.5357, 0.9628], ["B", 0.1869, 0.3187, 0.8445], ["B", 0.4043, 0.7218, 0.7893], ["N", 0.0639, 0.6394, 0.9189], ["B", 0.0848, 0.9058, 0.9516], ["N", 0.319, 0.996, 0.677], ["O", 0.4502, 0.444, 0.9398], ["Si", 0.5106, 0.3264, 0.9421], ["B", 0.3695, 0.4375, 0.7052], ["N", 0.9303, 0.9715, 0.8484], ["B", 0.368, 0.8752, 0.7548], ["O", 0.2131, 0.5835, 0.8742], ["B", 0.0811, 0.68, 0.9493], ["B", 0.8819, 0.5525, 0.7324], ["B", 0.4539, 0.5125, 0.9127], ["N", 0.2656, 0.1247, 0.6348], ["O", 0.838, 0.2542, 0.8163], ["N", 0.1564, 0.3033, 0.8749], ["O", 0.724, 0.5366, 0.9202], ["N", 0.2812, 0.8829, 0.7293], ["N", 0.6203, 0.5949, 0.7755], ["N", 0.7135, 0.0877, 0.9178], ["N", 0.7311, 0.7143, 0.861], ["B", 0.8535, 0.0409, 0.6386], ["B", 0.6555, 0.5433, 0.7008], ["N", 0.5387, 0.0339, 0.9609], ["O", 0.0802, 0.6522, 0.6712], ["N", 0.2345, 0.3032, 0.7168], ["B", 0.9418, 0.322, 0.6471], ["B", 0.6354, 0.7644, 0.6896], ["B", 0.1884, 0.3579, 0.7433], ["B", 0.3655, 0.9949, 0.7082], ["B", 0.0838, 0.77, 0.6602], ["B", 0.5167, 0.9762, 0.8014], ["N", 0.4599, 0.998, 0.7736], ["O", 0.3099, 0.3363, 0.8309], ["N", 0.0957, 0.8455, 0.7652], ["N", 0.1014, 0.3494, 0.8242], ["B", 0.3571, 0.9078, 0.8967], ["N", 0.4958, 0.308, 0.7631], ["B", 0.5697, 0.888, 0.649], ["B", 0.0676, 0.0634, 0.9362], ["B", 0.3636, 0.6432, 0.9385], ["O", 0.5833, 0.0926, 0.8188]]}, "definitions": "The barrier for holes is the channel's valence edge less the insulator's, and that for electrons is the insulator's conduction edge less the channel's. By our own rule, the glass's valence edge passes over one filled level for every 20 anions, which in oxides usually puts it 0.2 to 0.7 eV under the highest, and with nitrogen can put it further. Its conduction edge passes over up to as many empty levels that are spread over fewer than ten atoms.", "notes_on_the_results": {"why_null": "Most of this design's stacks have no gap, so charge can cross their interfaces and pin the line-up. The mean barriers are left null, as are those of each stack with no gap."}, "run_times": ["r²SCAN and HSE06 on the channel's crystal (8 atoms): 8 s on 16 vCPUs (Intel Xeon).", "melt, quench and vibrations of the glass with PET-MAD, 6 runs (146 atoms): 2,178 to 2,902 s each on 4 vCPUs (AMD EPYC).", "r²SCAN relaxation of the glass in the DFT code, 5 runs (146 atoms): 243 to 672 s each on 16 vCPUs (Intel Xeon).", "levels of the glass in the DFT code, once with HSE06 and twice with dielectric-dependent PBE0, 5 runs (146 atoms): 299 to 509 s each on 16 vCPUs (Intel Xeon).", "r²SCAN relaxation of the glass in the DFT code, with no result: 959 s on 16 vCPUs (Intel Xeon).", "melt and quench of the insulator on the channel with PET-MAD, 10 runs (323 atoms): 762 to 2,171 s each on 16 vCPUs (AMD EPYC, Intel Xeon).", "r²SCAN relaxation of the stack in the DFT code, 10 runs (419 atoms): 166 to 948 s each on 16 vCPUs (Intel Xeon)."]}